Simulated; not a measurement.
{"formula": "YbIr2", "space_group": "Fd-3m", "property": "electric field gradients and quadrupole couplings", "method": {"name": "r²SCAN", "program": "dft", "known_error": "These runs use the DFT code's usual PAW data, as the ground state did."}, "notes": ["The gradients are for atoms at rest. Vzz is the tensor's principal value of largest size. A coupling is the size of eQVzz/h, for the isotope's tabulated quadrupole moment Q (Stone, IAEA, INDC(NDS)-0833, 2021).", "Spin–orbit coupling is left out, which can move the gradients at and beside Yb and Ir. In our tests it moved some heavy elements' by next to nothing, and Bi's in Bi₂Se₃ by over half.", "The gradients are those of the magnetic state, whose order, uneven filling of the orbitals or slight distortion can give a site a gradient or an asymmetry that the structure's symmetry forbids. Where it makes a site's atoms differ, the largest is given. An NQR line leaves out the hyperfine field of that order, which would split it.", "The remaining notes are on the crystal's structure and ground state.", "r²SCAN binds trivalent Yb too weakly, by about 0.6 eV for each Yb atom beyond its usual error, and divalent YbCl₂ by 0.4, in our tests against measurement. It also puts Yb's filled 4f levels too high, which narrows the gap of a compound of divalent Yb or closes it."], "caution": "The crystal's structure or ground state is in some doubt; see the notes after the results.", "structure": {"origin_choice": 2, "cell": {"a": 7.498}, "sites": [["Yb", "8a", 0.125, 0.125, 0.125], ["Ir", "16d", 0.5, 0.5, 0.5]], "relaxed_in": "r²SCAN", "starting_structure": "a measured one from the Crystallography Open Database"}, "values": {"sites": {"Yb": {"Vzz_1e21_V_per_m2": null}, "Ir": {"Vzz_1e21_V_per_m2": -20.3, "asymmetry": 0.0, "Vzz_axis": "along ⟨111⟩", "isotope": "191Ir", "quadrupole_coupling_size_MHz": 400, "highest_NQR_line_MHz": 200}}}, "ground_state": {"method": "r²SCAN", "program": "dft", "energy_above_hull_meV_per_atom": 0, "magnetic_order": "antiferromagnetic"}, "notes_on_the_results": {"notes": ["In 10²¹ V/m², Vzz comes out as −0.8 (asymmetry 0.00) at Yb. That isn't given as a value, since the f shell may be partly filled, and this calculation can't be relied on for which of its orbitals are filled.", "Among the atoms of Ir, Vzz lies along 4 different directions.", "The gradient at Ir is less sure than the known error says.", "The remaining notes are on the crystal's structure and ground state.", "DFT often gives a metal weak moments that the real one lacks, so this one's may not be real.", "Spin–orbit coupling takes the ground state's density of states at the Fermi level from 1.95 to 2.89 per eV per atom. So large a change may come from a sharp peak, and is then unreliable.", "Spin–orbit coupling takes the ground state's largest spin moment from 0.43 to 0.23 μB."]}, "run_times": {"this_property": ["r²SCAN single point with electric field gradients, 3 runs (12 atoms, 864 k-points, spin-polarised): 2.1 to 2.9 min each on 16 vCPUs (Intel Xeon), summing to 7.7 min.", "r²SCAN search for the lowest filling of the orbitals with electric field gradients (12 atoms, 864 k-points, spin-polarised): 2.3 min on 16 vCPUs (Intel Xeon).", "r²SCAN single point with electric field gradients on a coarser k-mesh as a check (12 atoms, 500 k-points, spin-polarised): 3.4 min on 4 vCPUs (Intel Xeon).", "Together these used 2.9 vCPU-hours."]}}